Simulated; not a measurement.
{"formula": "TlBr", "space_group": "Pm-3m", "property": "sound speeds, the Debye temperature, and rough estimates of the thermal conductivity", "method": {"name": "Christoffel's equation for sound, starting from the crystal as relaxed in AM05", "program": "VASP 6.6.1", "run_in": "AM05", "by_quantity": ["Debye temperature, longitudinal speed of sound, transverse speed of sound: AM05, from the elastic constants"], "in_general": "The elastic constants, from strained cells in the ground state's own method, give the speeds and the Debye temperature. Cahill's model gives the conductivity of a glass, and Slack's formula a rough one for the crystal, with no scattering calculated and the anharmonicity guessed from Poisson's ratio. In our test on 51 measured crystals, with r²SCAN's elastic constants, Slack's was typically off by a factor of 2.6, either way. The ground state's own program gives the stresses. Our own scripts fit the elastic constants to them, and apply the published formulas."}, "values": {"longitudinal_sound_speed_of_a_polycrystal_in_km/s": 2.11, "shear_sound_speed_of_a_polycrystal_in_km/s": 1.09, "Debye_mean_of_the_sound_speeds_in_km/s": 1.21, "highest_sound_speed_in_any_direction_in_km/s": 2.25, "lowest_sound_speed_in_any_direction_in_km/s": 0.98, "acoustic_impedance_of_a_polycrystal_in_MRayl": 15.9, "Debye_temperature_from_the_elastic_constants_in_K": 115, "least_lattice_thermal_conductivity_at_300_K_by_Cahill's_model_in_W/(m_K)": 0.24, "lattice_thermal_conductivity_at_300_K_by_Slack's_formula_in_W/(m_K)": 1.2}, "structure": {"cell": {"a": 3.969}, "sites": [["Tl", "1a", 0, 0, 0], ["Br", "1b", 0.5, 0.5, 0.5]], "relaxed_in": "AM05", "starting_structure": "a measured one from the Crystallography Open Database"}, "notes_on_the_results": {"notes": ["Sound, from the elastic constants by VASP's AM05: in a polycrystal 2.11 km/s lengthwise and 1.09 in shear, from a bulk modulus of 21.6 GPa, a shear modulus of 9.0 GPa and a density of 7.55 g/cm³. Its acoustic impedance is 15.9 MRayl.", "The three waves' speeds in km/s are 2.25, 0.98 and 0.98 along a. Over all directions they range from 0.98 to 2.25.", "Debye temperature: 115 K, from a mean speed of 1.21 km/s, which is over the single crystal's directions and weights the slowest waves most.", "Cahill's model gives 0.24 W/(m K) at 300 K for the conductivity that its lattice would have as a glass, which is roughly the least that it could have.", "Slack's formula gives 1.2 W/(m K) at 300 K, for 2 atoms in the primitive cell and a Grüneisen parameter of 1.89, which is only guessed from Poisson's ratio, 0.32. No scattering of phonons was calculated."]}, "run_times": {"this_calculation": ["The learned potential PET-OMat, finite-difference Hessian to precondition DFT's relaxation, 2 runs (2 atoms): 1 s each on 4 vCPUs (AMD EPYC).", "VASP, AM05 relaxation in a fixed cell for the elastic constants, 2 runs (2 atoms, 250 k-points, 1 step): 15 s each on 16 vCPUs (AMD EPYC).", "Together these used 8.1 vCPU-minutes."]}}